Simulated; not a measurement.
{"formula": "BiGaTeO6", "space_group": "P-31c", "property": "band gap under pressure", "method": {"name": "r²SCAN, from cells of slightly less and more volume with the shape and atoms relaxed, at 0 K", "program": "dft", "known_error": "In our tests of r²SCAN on nine mostly stiff crystals without moments, the gap's dE/d ln V was on average 1.0 eV from the measured one and its dE/dP 7 meV per GPa, though a soft crystal's error per GPa can be many times that."}, "notes": ["The slopes leave out spin–orbit coupling, which can change them.", "The remaining notes are on the crystal's structure and ground state.", "With spin–orbit coupling a gap in r²SCAN is usually too narrow, so it needn't be nearer the real one than the gap without."], "structure": {"cell": {"a": 5.164, "c": 10.015}, "sites": [["Bi", "2b", 0, 0, 0], ["Ga", "2c", "1/3", "2/3", 0.25], ["Te", "2d", "2/3", "1/3", 0.25], ["O", "12i", 0.0075, 0.3743, 0.6427]], "relaxed_in": "r²SCAN", "starting_structure": "a calculated one from the Alexandria database"}, "values": {"gap_slope_with_pressure_meV_per_GPa": 12.0, "gap_slope_with_log_volume_eV": -1.77, "least_direct_gap_slope_with_log_volume_eV": -1.75, "hydrostatic_bulk_modulus_GPa": 147}, "ground_state": {"method": "r²SCAN", "program": "dft", "energy_above_hull_meV_per_atom": 0, "band_gap_eV": 2.78, "band_gap_with_spin_orbit_eV": 2.38, "magnetic_order": "none"}, "notes_on_the_results": {"notes": ["With 2% less and more volume (steps of 0.02 in ln V), and the shape and atoms relaxed, the pressure changes by +3.06 and −2.82 GPa, which is a bulk modulus of 147 GPa. Each 1% of volume changes a by 0.23% and c by 0.54%.", "The r²SCAN gap changes by +34 meV when squeezed and by −37 meV when stretched, so dE/d ln V is −1.77 eV and dE/dP is 12.0 meV per GPa.", "The least direct gap changes by +34 meV when squeezed and by −36 meV when stretched, so its dE/d ln V is −1.75 eV and its dE/dP is 12.0 meV per GPa.", "The remaining notes are on the crystal's structure and ground state.", "Without spin–orbit coupling, a wide gap in r²SCAN of an oxide of Bi is typically within about 10% of the measured edge of absorption."]}, "run_times": {"this_property": ["r²SCAN relaxation in a fixed cell, 5 runs (18 atoms, 196 k-points): from 5 s (1 step) to 24 s (4 steps) on 16 vCPUs, summing to 69 s.", "r²SCAN single point with band energies, 3 runs (18 atoms, 48 k-points, bands at 30 k-points): 16 to 27 s each on 4 vCPUs (Intel Xeon), summing to 63 s.", "Together these used 23 vCPU-minutes."]}}